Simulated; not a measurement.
{"material": "amorphous Zn₃₉Ga₃₁In₂₅Al₅ oxide", "family": "amorphous oxide semiconductors", "design": {"base": "Zn", "second": "In", "second_percent": 25, "third": "Ga", "third_percent": 31, "fourth": "Al", "fourth_percent": 5}, "nominal_atomic_percent": {"Al": 2.17, "Ga": 13.45, "In": 10.85, "O": 56.62, "Zn": 16.92}, "method": "One cell of this glass, which learned potentials quenched from the melt and DFT then relaxed. One cell's values scatter about the glass's. Springs kept the hot anions from pairing. So fast a quench leaves more disorder than a real glass has, and the composition may really crystallise or unmix. VASP then calculated the cells in r²SCAN+rVV10 at one k-point, without spin. A cell counts as relaxed if no force is over 0.15 eV/Å. A learned potential proposes how the ions follow a strain or a field, and directions in which it slides are pinned. That can leave one cell's modulus a fifth too high. The moduli are Voigt's averages, an upper bound. Neighbours are counted within 1.32 times the cation's usual distance to its three nearest anions, and their means are over the cations. The mean bond length averages each kind of bond's median. The formation energy is from the elements' crystals and molecules, whose runs had their own cutoff and k-meshes, with no correction. The electrons' responses are plain r²SCAN's. ε∞ is from our DFT code, by perturbation theory on a 3×3×3 mesh, with the cells as VASP had relaxed them. The ions' part of κ is VASP's, with Born charges from a finite field at one k-point. The spectrum is VASP's, of independent electrons on a 3×3×3 mesh, with the empty bands raised by HSE06's shift. Tauc's line is fitted where α is 30,000 to 200,000 per cm, and no gap is given where it ends well below the cells' lowest transitions. The index is at 633 nm, from our DFT code's ε∞, with that spectrum's dispersion.", "check_against_measurements": {"summary": "Against measurements on dense films and bulk glasses of oxides and oxynitrides, this method's mean error, and its root-mean-square error in a change, were: density 1% low and 5% (45 cases); Young's modulus 18% low and 21% (29 cases); index 1% high and 3% (34 cases); dielectric constant κ 3% low and 37% (76 cases); Tauc gap 13% low and 23% (31 cases, and 1 with no value). Over amorphous materials of all sorts, they were 1% high and 2% for 50 bond lengths, and 1% high and 13% for 53 coordination numbers. No formation energy or thermal conductivity was compared. Those cases had ε∞ from VASP's finite field at one k-point, so the index and κ with our DFT code's ε∞ haven't been compared with measurements.", "properties": {"density": {"bar": "met", "least_change_taken_as_resolved": "12%"}, "Young's modulus": {"bar": "missed, with an error in a change of 21% (23% among films), against a bar of 11% and 64% for predicting no change", "least_change_taken_as_resolved": "26%"}, "refractive index": {"bar": "missed, with an error in a change of 4.1% among films, against a bar of 3.5% and 19% for predicting no change", "least_change_taken_as_resolved": "7%"}, "dielectric constant κ": {"bar": "missed, with an error in a change of 37% (45% among films), against a bar of 15% and 90% for predicting no change", "least_change_taken_as_resolved": "57%"}, "mean bond length": {"bar": "missed, with an error in a change of 2.7% among films, against a bar of 2% and 22% for predicting no change", "least_change_taken_as_resolved": "4%"}, "mean coordination number": {"bar": "missed, with an error in a change of 13% (15% among films), against a bar of 10% and 69% for predicting no change", "least_change_taken_as_resolved": "17%"}}}, "atoms_in_the_cell": {"Al": 2, "Ga": 14, "In": 10, "O": 55, "Zn": 16}, "density_g_per_cm3": 5.641, "youngs_modulus_gpa": 93.908, "mean_coordination": 4.595, "mean_bond_length_angstrom": 1.991, "formation_energy_ev_per_atom": -1.845, "static_dielectric_constant": 13.004, "refractive_index": 2.029, "bulk_modulus_gpa": 91.99, "shear_modulus_gpa": 35.308, "electronic_dielectric_constant": 3.936, "hse06_gap_between_levels_at_gamma_ev": 2.751, "failures": [], "structure_from_the_learned_potential": {"cubic_cell_side_angstrom": 10.711, "positions_angstrom": {"Al": [[3.48, 2.582, 5.421], [3.15, 4.992, 9.918]], "Ga": [[8.534, 2.866, 8.15], [7.396, 5.54, 3.353], [4.522, 10.324, 6.096], [8.196, 4.409, 0.181], [7.746, 10.624, 3.119], [3.2, 0.028, 3.396], [7.07, 8.147, 6.883], [1.582, 2.71, 3.014], [9.392, 6.865, 1.087], [6.115, 3.405, 2.332], [3.063, 10.321, 8.632], [3.667, 2.203, 0.53], [3.398, 7.578, 10.596], [6.046, 6.324, 0.961]], "In": [[8.444, 9.44, 9.687], [4.82, 5.353, 5.221], [9.524, 7.818, 4.298], [1.434, 10.688, 0.831], [1.569, 7.819, 2.559], [1.466, 5.593, 4.844], [0.142, 2.619, 5.931], [10.593, 5.439, 8.631], [5.193, 9.864, 0.74], [6.718, 2.283, 5.582]], "O": [[0.275, 4.846, 6.535], [4.15, 9.541, 4.38], [0.773, 7.666, 5.048], [6.758, 2.218, 7.821], [1.84, 8.552, 0.544], [0.456, 1.441, 2.185], [6.086, 9.687, 6.803], [3.31, 9.107, 7.032], [0.791, 7.225, 8.266], [8.677, 2.98, 6.173], [5.209, 4.963, 1.883], [3.078, 6.14, 6.282], [8.578, 4.838, 8.084], [6.713, 5.344, 10.26], [4.069, 3.464, 9.845], [2.508, 1.539, 4.167], [8.557, 8.568, 5.949], [2.766, 6.464, 3.414], [1.234, 9.936, 8.426], [3.565, 0.337, 1.561], [2.673, 5.946, 0.592], [2.174, 2.603, 6.73], [3.936, 6.423, 9.168], [10.566, 0.589, 5.563], [4.79, 1.345, 5.355], [6.304, 9.674, 2.481], [7.575, 0.582, 4.81], [3.324, 4.045, 4.359], [10.425, 2.407, 8.162], [7.975, 1.295, 1.933], [9.728, 5.401, 10.669], [4.554, 3.705, 6.621], [7.521, 7.887, 8.664], [8.378, 2.739, 10.125], [1.746, 4.422, 8.982], [0.557, 3.739, 4.109], [6.362, 3.853, 4.158], [8.628, 0.042, 8.045], [5.937, 6.621, 6.891], [4.347, 0.743, 7.941], [4.889, 7.744, 1.087], [1.593, 9.852, 2.934], [2.624, 3.264, 1.619], [5.445, 2.142, 1.194], [9.718, 8.265, 10.709], [5.953, 6.613, 4.017], [6.692, 10.568, 10.141], [2.458, 1.213, 10.041], [10.262, 0.208, 10.508], [7.815, 4.143, 1.991], [7.663, 6.789, 1.837], [10.443, 6.916, 2.559], [3.971, 9.245, 9.831], [9.302, 9.623, 3.217], [8.672, 5.914, 4.576]], "Zn": [[3.312, 5.027, 2.267], [7.042, 1.576, 0.248], [0.058, 0.104, 3.745], [9.021, 4.915, 6.091], [5.402, 8.318, 3.502], [8.843, 10.514, 6.068], [4.852, 2.684, 8.24], [4.123, 7.35, 7.482], [9.606, 1.528, 1.039], [6.425, 0.284, 8.192], [1.435, 8.312, 6.756], [2.627, 4.523, 7.199], [0.638, 8.443, 9.679], [10.488, 0.487, 8.527], [6.961, 6.002, 8.5], [1.65, 2.452, 8.744]]}}, "structure_relaxed_by_dft": {"cubic_cell_side_angstrom": 10.651, "positions_angstrom": {"Al": [[3.469, 2.555, 5.349], [3.098, 4.986, 9.898]], "Ga": [[8.516, 2.805, 8.099], [7.364, 5.425, 3.324], [4.445, 10.167, 5.992], [8.2, 4.409, 0.132], [7.61, 10.631, 3.159], [3.159, 0.101, 3.433], [7.057, 8.056, 6.79], [1.495, 2.769, 2.952], [9.411, 6.805, 1.118], [6.382, 3.125, 2.269], [3.049, 10.283, 8.605], [3.623, 2.191, 0.519], [3.436, 7.556, 10.583], [6.04, 6.238, 1.007]], "In": [[8.417, 9.348, 9.647], [4.827, 5.288, 5.191], [9.454, 7.801, 4.214], [1.34, 0.006, 0.858], [1.666, 7.842, 2.618], [1.46, 5.625, 4.762], [0.167, 2.61, 5.896], [10.458, 5.491, 8.601], [5.146, 9.887, 0.795], [6.588, 2.301, 5.623]], "O": [[0.292, 4.848, 6.52], [3.965, 9.353, 4.31], [0.785, 7.68, 4.988], [6.73, 2.156, 7.916], [1.873, 8.536, 0.578], [0.336, 1.512, 2.161], [6.014, 9.559, 6.722], [3.259, 9.036, 7.012], [0.816, 7.198, 8.181], [8.629, 2.94, 6.148], [5.349, 4.776, 1.898], [3.092, 6.026, 6.249], [8.509, 4.787, 8.061], [6.679, 5.298, 10.195], [3.974, 3.451, 9.727], [2.345, 1.59, 4.167], [8.56, 8.528, 5.9], [2.877, 6.466, 3.425], [1.212, 9.883, 8.377], [3.495, 0.396, 1.592], [2.744, 5.922, 0.676], [2.24, 2.691, 6.719], [3.901, 6.396, 9.128], [10.533, 0.583, 5.565], [4.649, 1.194, 5.145], [6.181, 9.665, 2.552], [7.493, 0.621, 4.865], [3.341, 4.016, 4.292], [10.414, 2.381, 8.101], [7.723, 1.451, 1.992], [9.754, 5.367, 10.614], [4.845, 3.487, 6.379], [7.542, 7.799, 8.571], [8.43, 2.699, 10.095], [1.64, 4.448, 9.031], [0.522, 3.804, 4.095], [6.465, 3.744, 4.066], [8.565, 0.037, 8.024], [5.897, 6.539, 6.823], [4.325, 0.752, 7.86], [4.912, 7.704, 1.159], [1.519, 9.871, 2.92], [2.575, 3.282, 1.571], [5.419, 2.083, 1.027], [9.715, 8.183, 10.639], [5.938, 6.539, 3.984], [6.66, 10.431, 10.09], [2.415, 1.177, 9.979], [10.103, 0.221, 10.505], [7.967, 4.121, 1.944], [7.672, 6.761, 1.845], [10.488, 6.879, 2.574], [3.997, 9.222, 9.8], [9.178, 9.631, 3.157], [8.636, 5.896, 4.551]], "Zn": [[3.458, 4.952, 2.32], [6.975, 1.571, 0.025], [10.643, 0.163, 3.724], [8.938, 4.872, 6.049], [5.244, 8.176, 3.395], [8.798, 10.475, 6.068], [4.801, 2.697, 8.167], [4.078, 7.293, 7.434], [9.423, 1.639, 1.045], [6.346, 0.202, 8.128], [1.368, 8.367, 6.703], [2.29, 4.621, 7.19], [0.713, 8.365, 9.644], [10.419, 0.486, 8.529], [6.863, 5.947, 8.442], [1.654, 2.479, 8.744]]}}, "run_times": ["r²SCAN response to a field in our DFT code, 4 runs (97 to 99 atoms): 26 to 28 s each on one H100."]}